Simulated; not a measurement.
{"formula": "Nb4PtC2", "space_group": "Cmcm", "property": "optical response and colour of a metal", "method": {"name": "r²SCAN", "program": "dft", "known_error": "In our tests on 21 metals, its reflectance near 633 nm missed the measured one by 4 percentage points in the median, but by 19 to 28 in copper, TiN and AuAl₂, and in an earlier test by 38 in VN."}, "notes": ["The spectrum is that of independent particles, without local fields or spin–orbit coupling. The free electrons' damping isn't calculated, but taken as 0.1 eV. The transitions between bands are smeared by 0.1 eV, and their lifetimes, which would smooth peaks and dips, are left out.", "A reflectance is a flat surface's at normal incidence, and the colour is that of its mirror reflection in daylight. They and ε are means over polarisations. The film is free-standing and has that mean ε, and the sunlight is AM1.5G. The sphere is far smaller than the wavelength, and a value for a range is a mean over photon energy.", "The lowest plasmon is taken as the first energy at which ε₁ rises through zero with an ε₂ under 2, or under 5 if that zero is sharp. The strongest peak of energy loss can lie far higher. Over 8 eV ε₁ often grazes zero, so the plasmon can be many eV wide, and another zero could have counted. Its energy hasn't been tested against measurement."], "structure": {"cell": {"a": 3.252, "b": 10.771, "c": 11.357}, "sites": [["Nb", "4a", 0, 0, 0], ["Nb", "4c", 0, 0.416, 0.25], ["Nb", "8f", 0, 0.2599, 0.6036], ["Pt", "4c", 0, 0.1094, 0.25], ["C", "8f", 0, 0.3672, 0.0616]], "relaxed_in": "r²SCAN", "starting_structure": "a calculated one from the Alexandria database"}, "values": {"unscreened_plasma_energy_of_free_electrons_eV": 3.04, "least_unscreened_plasma_energy_over_polarisations_eV": 2.05, "polarisation_of_plasmon_and_onset": "along a", "lowest_plasmon_eV": 21.4, "interband_onset_eV": null, "reflectance_percent": {"450 nm": 49, "550 nm": 52, "633 nm": 58, "650 nm": 58}, "permittivity_at_633_nm": {"ε1": -2.6, "ε2": 23}, "interband_ε2": {"0.5 eV": 82, "0.75 eV": 70, "1 eV": 51, "1.25 eV": 40, "1.5 eV": 32, "2 eV": 22, "3 eV": 15, "5 eV": 13}, "plasmonic_quality_−ε1/ε2_at_633_nm": 0.11, "colour_CIELAB": {"L*": 78, "a*": 3, "b*": 4, "C*": 5}, "sunlight_absorbed_by_an_opaque_piece_percent": 40, "daylight_through_a_10_nm_film_percent": 23, "width_of_hyperbolic_range_eV": 0.0, "absorption_of_a_small_sphere_in_water_um2_per_um3": {"400 to 700 nm": 14, "700 to 1350 nm": 3.9}, "mean_interband_ε2_from_800_to_2500_nm": 53}, "ground_state": {"method": "r²SCAN", "program": "dft", "energy_above_hull_meV_per_atom": 34, "magnetic_order": "none"}, "notes_on_the_results": {"notes": ["The free electrons' plasma energy is 3.04 eV (4.2 along a, 2.0 along b and 2.4 along c). The plasmon is given for light polarised along a, where the crystal conducts best. That polarisation's ε₁ first rises through zero at 2.20 eV, but with an ε₂ of 17 that is too damped to count as a plasmon. The lowest zero that is sharp, or has little loss, is the plasmon at 21.40 eV.", "For light polarised along a, the ε₂ of the transitions between bands is already over 1 at 0.3 eV, the lowest energy that is looked at, so no onset is given. A clear window, in which it stays under 1 just above the plasmon, is looked for only where the plasmon lies under 5 eV.", "At 633 nm, depending on the polarisation, it reflects 54% along a, 56% along b and 62% along c, a contrast of 8 points.", "The absorption of a small sphere of it in water has no strong, clear peak between 0.5 and 5 eV, but rises to 40 μm² per μm³ by 5 eV. The sphere's plasmon needs ε₁ near −3.5 and a small ε₂.", "From 0.3 eV, the lowest energy that is looked at, to 1.77 eV, ε₁ is negative for one polarisation and positive for another, and that is the widest of several such stretches. But to count as hyperbolic it has to be larger in size than ε₂ in both, and no such range is 0.05 eV wide. Within that stretch it comes nearest at 0.30 eV, where ε is −118 + 201i along a, 55 + 94i along b and 18 + 93i along c."]}, "run_times": {"this_property": ["r²SCAN single point with independent-particle optics (14 atoms, 324 k-points, 192 bands, k·p interpolation between the k-points): 5.2 min on 4 vCPUs (Intel Xeon)."]}}